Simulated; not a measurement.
{"formula": "UOBr3", "space_group": "P4_2/mnm", "property": "magnetic ground state among collinear orders", "method": {"name": "r²SCAN+rVV10", "program": "dft", "known_error": "On compounds of Ce, Yb and the actinides in our tests, it told rightly whether a magnet has a net moment or is an antiferromagnet in 29 of 41, and gave moments to 30 of 43 that have no magnetic order. Its competing phases and elements may have used any of our builds. Put on one zero, their energies agreed within 0.13 meV per atom in nine of ten, but about one magnetic run in fifty ended in another state."}, "notes": ["The moments are spins alone, and a site's is that within a sphere whose radius is about 0.4 of its atom's shortest bond.", "A label such as Br2 counts that element's sites, in the structure's order.", "The values with spin–orbit coupling rest on a further run, with no atom moved and the spins started along c. All the others leave it out. A small change in an actinide's spin doesn't show that the coupling matters little.", "A partly filled 5f shell has several states in r²SCAN, and a calculation can end in one that is up to 0.1 eV per atom above the lowest, with another gap and another ranking of the magnetic orders.", "The moments on uranium are the spins alone, without the orbital moment, which opposes the spin and is usually as large or larger. The real moments on uranium, and their order, may be quite different, or they may vanish.", "r²SCAN puts the filled 5f levels of uranium too high and the empty ones too low, so the real gap may be much wider than r²SCAN's, as it was by 1.5 to 2 eV in our tests of three dioxides.", "With spin–orbit coupling a gap in r²SCAN+rVV10 is usually too narrow, so it needn't be nearer the real one than the gap without."], "caution": "Some of these results are doubtful; see the notes after them.", "values": {"magnetic_order": "antiferromagnetic", "kind_of_order_is_decided_in_this_method": true, "net_moment_μB_per_formula_unit": 0.0, "site_moments_μB": {"U": [0.93, -0.93], "Br2": [0.03, -0.03]}, "with_spin_orbit": {"sizes_of_spin_moments_μB": {"U": 0.86}}, "without_it_on_the_same_k_points": {"sizes_of_spin_moments_μB": {"U": 0.93}}, "list_of_orders": [{"order": "the ground state's order (spins opposed in all of the U–U pairs at 4.09 Å, all at 4.35 Å and half at 7.02 Å)", "energy_meV_per_magnetic_atom": -8.4}, {"order": "spins opposed in all of the U–U pairs at 4.09 Å, none at 4.35 Å and half at 7.02 Å", "energy_meV_per_magnetic_atom": -7.4}, {"order": "spins opposed in none of the U–U pairs at 4.09 Å, all at 4.35 Å and half at 7.02 Å", "energy_meV_per_magnetic_atom": -0.9}, {"order": "spins opposed in none of the U–U pairs at 4.09 Å, half at 4.35 Å and half at 7.02 Å", "energy_meV_per_magnetic_atom": -0.5}, {"order": "parallel spins", "energy_meV_per_magnetic_atom": 0}]}, "structure": {"cell": {"a": 12.056, "c": 4.09}, "sites": [["U", "4f", 0.1275, 0.1275, 0], ["O", "4g", 0.3787, 0.6213, 0], ["Br", "4g", 0.1098, 0.8902, 0], ["Br", "8i", 0.1159, 0.3463, 0]], "relaxed_in": "r²SCAN+rVV10", "starting_structure": "a guess, made by putting other elements into another crystal's structure, and relaxing or resizing it with learned potentials"}, "ground_state": {"method": "r²SCAN+rVV10", "program": "dft", "energy_above_hull_meV_per_atom": 6}, "notes_on_the_results": {"notes": ["By their coarse meshes of k-points, the list's energies can be several meV off.", "The crystal's relaxation moved far from the starting structure.", "The crystal lies 6 meV per atom above another structure of this formula, one built by analogy with a form of PaOBr₃, in space group C2/m.", "Spins are opposed in all of the U–U pairs at 4.09 Å and in all at 4.35 Å. The pairs that O bridges at over 140° are U–O–U at 4.09 Å (174°), all opposed.", "This is the lowest state found from 13 collinear starts. The list's distances and energies, per U, are from rougher runs with fewer k-points, on the structure relaxed from parallel spins. With the full k-points, and relaxed only where that promised a gain, this state lies 8.4 meV per U below parallel spins. Relaxing this order promised next to no gain, so its structure is the one to which the parallel start relaxed. The list leaves out further states, from −0.1 up.", "The ground state's band edges weren't searched for again with spin–orbit coupling, so its gap with that may be too wide."]}}